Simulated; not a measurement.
{"formula": "Lu2CI2", "space_group": "P-3m1", "property": "relaxed structure and formation energy", "method": {"name": "r²SCAN+rVV10", "program": "our DFT code", "known_error": "On layered crystals in our tests, it missed measured formation enthalpies by 0.08 eV per atom and volumes by 1.9% on average. Its competing phases and elements may have used any of our builds. Put on one zero, their energies agreed within 0.13 meV per atom in nine of ten, but about one magnetic run in fifty ended in another state."}, "notes": ["The values with spin–orbit coupling rest on a further run, with no atom moved. All the others leave it out. In our tests on six compounds, our DFT code and VASP differed by 0.01 eV per atom on average in the coupling's effect on the formation energy.", "The hull is built from a list of measured and predicted phases of these elements, in the same method. Most of those were relaxed by a learned potential and then loosely by DFT, which in a few left the potential's cell as it was.", "The formation energy is relative to hcp Lu (ferromagnetic in r²SCAN+rVV10, unlike the real metal; the moments lower that metal by about 25 meV per Lu atom), graphite and solid I₂.", "With spin–orbit coupling a gap in r²SCAN+rVV10 is usually too narrow, so it needn't be nearer the real one than the gap without."], "caution": "Some of these results are doubtful; see the notes after them.", "structure": {"cell": {"a": 3.76, "c": 10.296}, "sites": [["Lu", "2d", "1/3", "2/3", 0.1216], ["C", "1a", 0, 0, 0], ["I", "2d", "1/3", "2/3", 0.673]], "relaxed_in": "r²SCAN+rVV10", "before_relaxation": {"source": "a calculated one from the Open Quantum Materials Database", "space_group": "P-3m1", "cell": {"a": 3.783, "c": 11.339}, "sites": [["Lu", "2d", "1/3", "2/3", 0.1108], ["C", "1a", 0, 0, 0], ["I", "2d", "1/3", "2/3", 0.701]]}}, "values": {"formation_energy_eV_per_atom": -1.171, "energy_above_hull_meV_per_atom": 0, "cohesive_energy_eV_per_atom": 5.13, "band_gap_eV": 0.63, "gap_is_direct": false, "least_direct_gap_eV": 1.31, "density_g_per_cm3": 8.11, "volume_Å3_per_atom": 25.21, "magnetic_order": "none", "formation_energy_with_spin_orbit_eV_per_atom": -1.159, "band_gap_with_spin_orbit_eV": 0.35, "least_direct_gap_with_spin_orbit_eV": 1.25, "dimensions_of_bonding": 2, "is_polar": false, "nearest_neighbours_Å": {"Lu–C": 2.51, "Lu–I": 3.03}, "neighbours": {"Lu": "3 C at 2.51 Å, 3 I at 3.03 Å and 3 Lu at 3.31 Å [LuC₃I₃ octahedron, angles 77 to 97°]", "C": "6 Lu at 2.51 Å", "I": "3 Lu at 3.03 Å"}, "lowest_mixture_of_other_formulas": [{"formula": "Lu6C2I7", "space_group": "C2/m", "share_of_atoms": 0.758, "formation_energy_eV_per_atom": -1.211, "structure_is_by_analogy": true}, {"formula": "Lu15C19", "space_group": "P4/mnc", "share_of_atoms": 0.149, "formation_energy_eV_per_atom": -0.544, "structure_is_from": "the Materials Project"}, {"formula": "Lu2CI3", "space_group": "Pnnm", "share_of_atoms": 0.092, "formation_energy_eV_per_atom": -1.243, "structure_is_by_analogy": true}], "energy_above_that_mixture_meV_per_atom": -57}, "notes_on_the_results": {"notes": ["DFT reaches this structure both by itself and after a learned potential has taken the relaxation's first steps. No distortion of lower symmetry was looked for, except any that an order of spins or orbitals brings, so the crystal may be unstable against one.", "With a gap as narrow as this crystal's, r²SCAN+rVV10 can put the wrong valley lowest, as it does in Ge.", "Through its 3 C and 3 I, Lu shares edges with 9 Lu, and corners with 3 Lu (Lu–C–Lu 180°).", "The strongest bonds, judged by their lengths, form layers, and the shortest contact between those is I–I at 4.17 Å.", "Another structure of this formula, one built by analogy with a form of Lu₂CCl₂, in space group R-3m, is level with the crystal, and has nearly the same volume.", "No moments survive from a start with parallel spins.", "The band gap is indirect, from Γ to M. The least direct gap lies at M.", "At its size, the gap in r²SCAN+rVV10 is typically 20 to 40% too narrow, by our tests, and can be under half the real one."]}, "run_times": {"relaxation_and_ground_state": ["The learned potential PET-MAD, first guess at the structure, which DFT may not use (5 atoms): 11 s on 4 vCPUs (Intel Xeon).", "Our DFT code, r²SCAN+rVV10 single point, 5 runs (5 atoms): from 4 s (144 k-points) to 14 s (400 k-points) on 4 vCPUs, summing to 47 s.", "Our DFT code, r²SCAN+rVV10 relaxation, 4 runs (5 atoms): from 8 s (72 k-points, 2 steps) to 19 s (144 k-points, 7 steps) on 4 vCPUs, summing to 52 s.", "Our DFT code, r²SCAN+rVV10 relaxation (5 atoms, 400 k-points, 3 steps): 4 s on 16 vCPUs (AMD EPYC).", "Our DFT code, r²SCAN+rVV10 single point with band energies, 3 runs (5 atoms, 192 k-points): from 6 s (bands at 20 k-points) to 9 s (bands at 111 k-points) on 4 vCPUs (AMD EPYC), summing to 21 s.", "Our DFT code, r²SCAN+rVV10+SOC single point with band energies (5 atoms, 144 k-points, bands at 9 k-points): 10 s on 4 vCPUs (AMD EPYC).", "Our DFT code, r²SCAN+rVV10+SOC single point with band energies (5 atoms, 144 k-points, with a search for the band edges over many further k-points): 8 s on 16 vCPUs (AMD EPYC).", "Together these used 13 vCPU-minutes."]}}